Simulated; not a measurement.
{"formula": "Ho2Ge2O7", "space_group": "P4_12_12", "property": "infrared spectrum", "method": {"name": "r²SCAN, from the harmonic vibrations at Γ and the Born charges", "program": "our DFT code", "known_error": "In our tests of r²SCAN on 200 measured infrared and Raman lines of 41 crystals, half of the frequencies were within 1.6% and nine in ten within 7%, soft ones worst, but no intensity was compared with a measurement; none of those tests used our PAW files with 4f in the core."}, "notes": ["By symmetry, the optical modes are 16A1 + 17B1 + 16B2, seen in Raman spectra alone; 16A2, seen in infrared spectra alone; and 32E, seen in both Raman and infrared spectra.", "Only a few kinds of bond are examined in naming a mode's motion, so it may also stretch others.", "The lines are at their harmonic, transverse frequencies. Stability away from Γ wasn't calculated. Intensities are areas, averaged over directions and for a mole of the formula as it's written. A relative one has the largest as 100, and is null where symmetry forbids the line. Brackets give the direction of the field that is absorbed. Only the main shares of the kinetic energy are given.", "The remaining notes are on the crystal's structure and ground state.", "A real form can lie above another if it is made at high pressure or temperature. DFT can also misrank two forms, as r²SCAN puts rutile above anatase, and hcp Co above bcc.", "Ho is calculated as trivalent, with its 4f electrons held in the core, so their moment and levels are left out. Its PAW file is pslibrary's, regenerated with an added f projector that was set by agreement with VASP.", "The gap in r²SCAN is usually too narrow, but the 4f levels that are left out, above all Pr's and Tb's, can really lie inside a wide gap, and make the real one narrower still."], "values": {"infrared_active_lines": 48, "strongest_line_cm-1": 680, "its_intensity_km_per_mol": 1664, "total_intensity_km_per_mol": 7554, "highest_polar_longitudinal_frequency_cm-1": 901, "lines": [{"frequency_cm-1": 57, "symmetry": "A2 (∥ c)", "relative_intensity": 0, "raman_active": false, "kinetic_energy": "Ho 67%, Ge 18%, O 15%"}, {"frequency_cm-1": 58, "symmetry": "B1", "relative_intensity": null, "raman_active": true, "kinetic_energy": "Ho 64%, Ge 19%, O 17%"}, {"frequency_cm-1": 67, "symmetry": "A1", "relative_intensity": null, "raman_active": true, "kinetic_energy": "Ho 64%, Ge 23%"}, {"frequency_cm-1": 67, "symmetry": "B2", "relative_intensity": null, "raman_active": true, "kinetic_energy": "Ho 68%, Ge 19%"}, {"frequency_cm-1": 78, "symmetry": "E (⊥ c)", "relative_intensity": 0, "raman_active": true, "kinetic_energy": "Ho 66%, Ge 19%"}, {"frequency_cm-1": 92, "symmetry": "B1", "relative_intensity": null, "raman_active": true, "kinetic_energy": "Ho 70%, O 22%"}, {"frequency_cm-1": 95, "symmetry": "E (⊥ c)", "relative_intensity": 0, "raman_active": true, "kinetic_energy": "Ho 52%, Ge 29%, O 19%"}, {"frequency_cm-1": 103, "symmetry": "A1", "relative_intensity": null, "raman_active": true, "kinetic_energy": "Ho 91%"}, {"frequency_cm-1": 107, "symmetry": "E (⊥ c)", "relative_intensity": 0, "raman_active": true, "kinetic_energy": "Ho 73%, Ge 16%"}, {"frequency_cm-1": 113, "symmetry": "E (⊥ c)", "relative_intensity": 0, "raman_active": true, "kinetic_energy": "Ho 83%"}, {"frequency_cm-1": 117, "symmetry": "B2", "relative_intensity": null, "raman_active": true, "kinetic_energy": "Ho 52%, Ge 31%, O 17%"}, {"frequency_cm-1": 118, "symmetry": "B1", "relative_intensity": null, "raman_active": true, "kinetic_energy": "Ho 58%, Ge 23%, O 20%"}, {"frequency_cm-1": 119, "symmetry": "A2 (∥ c)", "relative_intensity": 2, "raman_active": false, "kinetic_energy": "Ho 69%, Ge 20%"}, {"frequency_cm-1": 119, "symmetry": "A1", "relative_intensity": null, "raman_active": true, "kinetic_energy": "Ho 88%"}, {"frequency_cm-1": 130, "symmetry": "A2 (∥ c)", "relative_intensity": 1, "raman_active": false, "kinetic_energy": "O 92%", "motion": "bends Ge₂O₇ groups"}, {"frequency_cm-1": 136, "symmetry": "E (⊥ c)", "relative_intensity": 0, "raman_active": true, "kinetic_energy": "Ho 65%, Ge 21%"}, {"frequency_cm-1": 140, "symmetry": "E (⊥ c)", "relative_intensity": 4, "raman_active": true, "kinetic_energy": "O 74%", "motion": "bends Ge₂O₇ groups"}, {"frequency_cm-1": 144, "symmetry": "B1", "relative_intensity": null, "raman_active": true, "kinetic_energy": "Ge 67%, O 31%", "motion": "shifts Ge₂O₇ groups"}, {"frequency_cm-1": 148, "symmetry": "E (⊥ c)", "relative_intensity": 0, "raman_active": true, "kinetic_energy": "Ho 38%, Ge 32%, O 30%"}, {"frequency_cm-1": 154, "symmetry": "A2 (∥ c)", "relative_intensity": 2, "raman_active": false, "kinetic_energy": "O 45%, Ge 43%"}, {"frequency_cm-1": 156, "symmetry": "B2", "relative_intensity": null, "raman_active": true, "kinetic_energy": "Ho 69%, O 20%"}, {"frequency_cm-1": 165, "symmetry": "A1", "relative_intensity": null, "raman_active": true, "kinetic_energy": "O 70%, Ge 30%", "motion": "bends Ge₂O₇ groups"}, {"frequency_cm-1": 166, "symmetry": "B1", "relative_intensity": null, "raman_active": true, "kinetic_energy": "Ho 61%, O 37%"}, {"frequency_cm-1": 167, "symmetry": "E (⊥ c)", "relative_intensity": 4, "raman_active": true, "kinetic_energy": "O 63%, Ho 23%"}, {"frequency_cm-1": 173, "symmetry": "A2 (∥ c)", "relative_intensity": 0, "raman_active": false, "kinetic_energy": "Ge 38%, O 35%, Ho 27%"}, {"frequency_cm-1": 177, "symmetry": "B2", "relative_intensity": null, "raman_active": true, "kinetic_energy": "O 63%, Ho 24%"}, {"frequency_cm-1": 189, "symmetry": "B2", "relative_intensity": null, "raman_active": true, "kinetic_energy": "O 46%, Ge 32%, Ho 23%", "motion": "bends Ge₂O₇ groups"}, {"frequency_cm-1": 189, "symmetry": "E (⊥ c)", "relative_intensity": 11, "raman_active": true, "kinetic_energy": "Ge 37%, O 34%, Ho 29%"}, {"frequency_cm-1": 198, "symmetry": "A1", "relative_intensity": null, "raman_active": true, "kinetic_energy": "O 47%, Ho 28%, Ge 25%"}, {"frequency_cm-1": 200, "symmetry": "B1", "relative_intensity": null, "raman_active": true, "kinetic_energy": "O 71%, Ge 18%"}, {"frequency_cm-1": 202, "symmetry": "A2 (∥ c)", "relative_intensity": 21, "raman_active": false, "kinetic_energy": "O 83%", "motion": "bends Ge₂O₇ groups"}, {"frequency_cm-1": 204, "symmetry": "E (⊥ c)", "relative_intensity": 0, "raman_active": true, "kinetic_energy": "O 70%, Ge 16%"}, {"frequency_cm-1": 216, "symmetry": "B1", "relative_intensity": null, "raman_active": true, "kinetic_energy": "O 95%", "motion": "bends Ge₂O₇ groups"}, {"frequency_cm-1": 229, "symmetry": "B1", "relative_intensity": null, "raman_active": true, "kinetic_energy": "O 43%, Ge 41%, Ho 15%"}, {"frequency_cm-1": 231, "symmetry": "E (⊥ c)", "relative_intensity": 12, "raman_active": true, "kinetic_energy": "O 61%, Ge 26%", "motion": "bends Ge₂O₇ groups"}, {"frequency_cm-1": 232, "symmetry": "B2", "relative_intensity": null, "raman_active": true, "kinetic_energy": "O 41%, Ho 33%, Ge 27%", "motion": "stretches Ho–O"}, {"frequency_cm-1": 235, "symmetry": "A2 (∥ c)", "relative_intensity": 0, "raman_active": false, "kinetic_energy": "O 44%, Ho 31%, Ge 25%", "motion": "stretches Ho–O"}, {"frequency_cm-1": 237, "symmetry": "A1", "relative_intensity": null, "raman_active": true, "kinetic_energy": "Ge 53%, O 38%"}, {"frequency_cm-1": 245, "symmetry": "E (⊥ c)", "relative_intensity": 3, "raman_active": true, "kinetic_energy": "O 58%, Ge 33%"}, {"frequency_cm-1": 250, "symmetry": "E (⊥ c)", "relative_intensity": 4, "raman_active": true, "kinetic_energy": "O 51%, Ge 31%, Ho 18%"}, {"frequency_cm-1": 254, "symmetry": "A1", "relative_intensity": null, "raman_active": true, "kinetic_energy": "O 55%, Ge 32%", "motion": "bends Ge₂O₇ groups"}, {"frequency_cm-1": 261, "symmetry": "B1", "relative_intensity": null, "raman_active": true, "kinetic_energy": "O 56%, Ge 38%", "motion": "bends Ge₂O₇ groups"}, {"frequency_cm-1": 264, "symmetry": "E (⊥ c)", "relative_intensity": 2, "raman_active": true, "kinetic_energy": "O 59%, Ge 33%", "motion": "bends Ge₂O₇ groups"}, {"frequency_cm-1": 265, "symmetry": "B2", "relative_intensity": null, "raman_active": true, "kinetic_energy": "O 47%, Ge 31%, Ho 23%", "motion": "bends Ge₂O₇ groups"}, {"frequency_cm-1": 276, "symmetry": "E (⊥ c)", "relative_intensity": 2, "raman_active": true, "kinetic_energy": "O 66%, Ge 22%", "motion": "bends Ge₂O₇ groups"}, {"frequency_cm-1": 282, "symmetry": "E (⊥ c)", "relative_intensity": 27, "raman_active": true, "kinetic_energy": "O 77%", "motion": "bends Ge₂O₇ groups"}, {"frequency_cm-1": 290, "symmetry": "A1", "relative_intensity": null, "raman_active": true, "kinetic_energy": "O 87%", "motion": "bends Ge₂O₇ groups"}, {"frequency_cm-1": 291, "symmetry": "A2 (∥ c)", "relative_intensity": 0, "raman_active": false, "kinetic_energy": "O 54%, Ge 31%"}, {"frequency_cm-1": 296, "symmetry": "B1", "relative_intensity": null, "raman_active": true, "kinetic_energy": "O 72%, Ge 20%", "motion": "stretches Ho–O"}, {"frequency_cm-1": 308, "symmetry": "B2", "relative_intensity": null, "raman_active": true, "kinetic_energy": "O 80%, Ge 18%", "motion": "bends Ge₂O₇ groups"}, {"frequency_cm-1": 315, "symmetry": "E (⊥ c)", "relative_intensity": 8, "raman_active": true, "kinetic_energy": "O 65%, Ge 32%", "motion": "bends Ge₂O₇ groups"}, {"frequency_cm-1": 328, "symmetry": "A1", "relative_intensity": null, "raman_active": true, "kinetic_energy": "O 68%, Ge 32%", "motion": "bends Ge₂O₇ groups"}, {"frequency_cm-1": 348, "symmetry": "E (⊥ c)", "relative_intensity": 5, "raman_active": true, "kinetic_energy": "O 74%, Ge 24%", "motion": "bends Ge₂O₇ groups"}, {"frequency_cm-1": 350, "symmetry": "A2 (∥ c)", "relative_intensity": 23, "raman_active": false, "kinetic_energy": "O 79%, Ge 17%", "motion": "bends Ge₂O₇ groups"}, {"frequency_cm-1": 359, "symmetry": "B2", "relative_intensity": null, "raman_active": true, "kinetic_energy": "O 75%, Ge 23%", "motion": "bends Ge₂O₇ groups"}, {"frequency_cm-1": 366, "symmetry": "B1", "relative_intensity": null, "raman_active": true, "kinetic_energy": "O 96%", "motion": "bends Ge₂O₇ groups"}, {"frequency_cm-1": 377, "symmetry": "A1", "relative_intensity": null, "raman_active": true, "kinetic_energy": "O 85%", "motion": "bends Ge₂O₇ groups"}, {"frequency_cm-1": 379, "symmetry": "A2 (∥ c)", "relative_intensity": 25, "raman_active": false, "kinetic_energy": "O 83%", "motion": "bends Ge₂O₇ groups"}, {"frequency_cm-1": 386, "symmetry": "B2", "relative_intensity": null, "raman_active": true, "kinetic_energy": "O 80%, Ge 19%", "motion": "bends Ge₂O₇ groups"}, {"frequency_cm-1": 389, "symmetry": "E (⊥ c)", "relative_intensity": 0, "raman_active": true, "kinetic_energy": "O 86%", "motion": "bends Ge₂O₇ groups"}, {"frequency_cm-1": 402, "symmetry": "E (⊥ c)", "relative_intensity": 16, "raman_active": true, "kinetic_energy": "O 85%", "motion": "bends Ge₂O₇ groups"}, {"frequency_cm-1": 425, "symmetry": "A2 (∥ c)", "relative_intensity": 5, "raman_active": false, "kinetic_energy": "O 81%, Ge 18%", "motion": "bends Ge₂O₇ groups"}, {"frequency_cm-1": 426, "symmetry": "E (⊥ c)", "relative_intensity": 0, "raman_active": true, "kinetic_energy": "O 92%", "motion": "bends Ge₂O₇ groups"}, {"frequency_cm-1": 435, "symmetry": "A1", "relative_intensity": null, "raman_active": true, "kinetic_energy": "O 94%", "motion": "bends Ge₂O₇ groups"}, {"frequency_cm-1": 438, "symmetry": "B2", "relative_intensity": null, "raman_active": true, "kinetic_energy": "O 92%", "motion": "bends Ge₂O₇ groups"}, {"frequency_cm-1": 446, "symmetry": "B1", "relative_intensity": null, "raman_active": true, "kinetic_energy": "O 84%", "motion": "bends Ge₂O₇ groups"}, {"frequency_cm-1": 449, "symmetry": "A1", "relative_intensity": null, "raman_active": true, "kinetic_energy": "O 94%", "motion": "bends Ge₂O₇ groups"}, {"frequency_cm-1": 452, "symmetry": "E (⊥ c)", "relative_intensity": 7, "raman_active": true, "kinetic_energy": "O 88%", "motion": "bends Ge₂O₇ groups"}, {"frequency_cm-1": 458, "symmetry": "A2 (∥ c)", "relative_intensity": 16, "raman_active": false, "kinetic_energy": "O 98%", "motion": "bends Ge₂O₇ groups"}, {"frequency_cm-1": 478, "symmetry": "E (⊥ c)", "relative_intensity": 0, "raman_active": true, "kinetic_energy": "O 83%, Ge 16%", "motion": "bends Ge₂O₇ groups"}, {"frequency_cm-1": 480, "symmetry": "E (⊥ c)", "relative_intensity": 17, "raman_active": true, "kinetic_energy": "O 91%", "motion": "bends Ge₂O₇ groups"}, {"frequency_cm-1": 483, "symmetry": "B1", "relative_intensity": null, "raman_active": true, "kinetic_energy": "O 96%", "motion": "bends Ge₂O₇ groups"}, {"frequency_cm-1": 508, "symmetry": "B2", "relative_intensity": null, "raman_active": true, "kinetic_energy": "O 78%, Ge 21%", "motion": "bends Ge₂O₇ groups"}, {"frequency_cm-1": 520, "symmetry": "A1", "relative_intensity": null, "raman_active": true, "kinetic_energy": "O 70%, Ge 30%"}, {"frequency_cm-1": 529, "symmetry": "E (⊥ c)", "relative_intensity": 24, "raman_active": true, "kinetic_energy": "O 82%, Ge 16%", "motion": "bends Ge₂O₇ groups"}, {"frequency_cm-1": 534, "symmetry": "B2", "relative_intensity": null, "raman_active": true, "kinetic_energy": "O 82%, Ge 17%"}, {"frequency_cm-1": 671, "symmetry": "A1", "relative_intensity": null, "raman_active": true, "kinetic_energy": "O 87%", "motion": "stretches Ge–O antisymmetrically"}, {"frequency_cm-1": 679, "symmetry": "B1", "relative_intensity": null, "raman_active": true, "kinetic_energy": "O 87%", "motion": "stretches Ge–O antisymmetrically"}, {"frequency_cm-1": 680, "symmetry": "E (⊥ c)", "relative_intensity": 100, "raman_active": true, "kinetic_energy": "O 87%", "motion": "stretches Ge–O antisymmetrically"}, {"frequency_cm-1": 704, "symmetry": "B2", "relative_intensity": null, "raman_active": true, "kinetic_energy": "O 87%", "motion": "stretches Ge–O antisymmetrically"}, {"frequency_cm-1": 706, "symmetry": "A2 (∥ c)", "relative_intensity": 22, "raman_active": false, "kinetic_energy": "O 89%", "motion": "stretches Ge–O"}, {"frequency_cm-1": 707, "symmetry": "E (⊥ c)", "relative_intensity": 0, "raman_active": true, "kinetic_energy": "O 87%", "motion": "stretches Ge–O antisymmetrically"}, {"frequency_cm-1": 746, "symmetry": "B1", "relative_intensity": null, "raman_active": true, "kinetic_energy": "O 89%", "motion": "stretches Ge–O"}, {"frequency_cm-1": 762, "symmetry": "A2 (∥ c)", "relative_intensity": 21, "raman_active": false, "kinetic_energy": "O 91%", "motion": "stretches Ge–O"}, {"frequency_cm-1": 770, "symmetry": "E (⊥ c)", "relative_intensity": 0, "raman_active": true, "kinetic_energy": "O 89%", "motion": "stretches Ge–O"}, {"frequency_cm-1": 784, "symmetry": "A1", "relative_intensity": null, "raman_active": true, "kinetic_energy": "O 86%", "motion": "stretches Ge–O antisymmetrically"}, {"frequency_cm-1": 791, "symmetry": "B2", "relative_intensity": null, "raman_active": true, "kinetic_energy": "O 86%", "motion": "stretches Ge–O antisymmetrically"}, {"frequency_cm-1": 800, "symmetry": "E (⊥ c)", "relative_intensity": 16, "raman_active": true, "kinetic_energy": "O 89%", "motion": "stretches Ge–O"}, {"frequency_cm-1": 810, "symmetry": "E (⊥ c)", "relative_intensity": 7, "raman_active": true, "kinetic_energy": "O 90%", "motion": "stretches Ge–O"}, {"frequency_cm-1": 826, "symmetry": "B2", "relative_intensity": null, "raman_active": true, "kinetic_energy": "O 94%", "motion": "stretches Ge–O"}, {"frequency_cm-1": 829, "symmetry": "A2 (∥ c)", "relative_intensity": 2, "raman_active": false, "kinetic_energy": "O 86%", "motion": "stretches Ge–O antisymmetrically"}, {"frequency_cm-1": 832, "symmetry": "B1", "relative_intensity": null, "raman_active": true, "kinetic_energy": "O 88%", "motion": "stretches Ge–O"}, {"frequency_cm-1": 847, "symmetry": "A1", "relative_intensity": null, "raman_active": true, "kinetic_energy": "O 94%", "motion": "stretches Ge–O"}, {"frequency_cm-1": 849, "symmetry": "E (⊥ c)", "relative_intensity": 28, "raman_active": true, "kinetic_energy": "O 90%", "motion": "stretches Ge–O"}, {"frequency_cm-1": 873, "symmetry": "A2 (∥ c)", "relative_intensity": 13, "raman_active": false, "kinetic_energy": "O 96%", "motion": "stretches Ge–O antisymmetrically"}, {"frequency_cm-1": 880, "symmetry": "B1", "relative_intensity": null, "raman_active": true, "kinetic_energy": "O 96%", "motion": "stretches Ge–O antisymmetrically"}, {"frequency_cm-1": 892, "symmetry": "E (⊥ c)", "relative_intensity": 0, "raman_active": true, "kinetic_energy": "O 94%", "motion": "stretches Ge–O antisymmetrically"}]}, "structure": {"cell": {"a": 6.778, "c": 12.351}, "sites": [["Ho", "8b", 0.1259, 0.3538, 0.1146], ["Ge", "8b", 0.1001, 0.1518, 0.631], ["O", "4a", 0.804, 0.804, 0], ["O", "8b", 0.0329, 0.0774, 0.8726], ["O", "8b", 0.0639, 0.6622, 0.1788], ["O", "8b", 0.1431, 0.3176, 0.2945]], "relaxed_in": "r²SCAN", "starting_structure": "a calculated one from the Materials Project"}, "ground_state": {"method": "r²SCAN", "program": "our DFT code", "energy_above_hull_meV_per_atom": 12, "magnetic_order_without_4f_moments": "none"}, "notes_on_the_results": {"notes": ["The Born charges, as means over directions and each element's atoms, are 3.84 for Ho, 3.43 for Ge and −2.08 for O. A line's dipole needn't follow from the mean Born charges, since their principal values run from −3.12 to −1.18 for O.", "The remaining notes are on the crystal's structure and ground state.", "The crystal lies 12 meV per atom above another structure of this formula, one from the Materials Project in space group Fd-3m."]}, "run_times": {"this_property": ["Our DFT code, r²SCAN DFPT Γ-point phonons, permittivity and Born charges with their ground state (44 atoms, 16 k-points, 72-point k-mesh for the field's response in a reduced basis): 37 min on 16 vCPUs (Intel Xeon)."]}}